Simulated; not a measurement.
{"formula": "Rh", "space_group": "Fm-3m", "property": "the elastic constants, and the bulk, shear and Young's moduli", "method": {"name": "small strains, starting from the crystal as relaxed in BLYP", "program": "our DFT code", "run_in": "BLYP", "as_run": ["Our DFT code strained the relaxed crystal, in BLYP."], "in_general": "The cell is strained slightly along each independent direction, its atoms are relaxed, and the elastic constants are read from the stresses, in the ground state's own method and magnetic order. The moduli are Hill's means for a dense polycrystal at 0 K. They say how a perfect crystal gives at first, and nothing of when it yields or breaks. Our DFT code, VASP or ABINIT gives the forces and stresses, and our own scripts fit the constants to them. Outside our DFT code they also relax the atoms, and they correct VASP's stress for its cutoff."}, "notes": ["Our DFT code strained the relaxed crystal, in BLYP."], "values": {"bulk_modulus_in_GPa": 217, "shear_modulus_in_GPa": 121, "Young's_modulus_in_GPa": 307}, "structure": {"cell": {"a": 3.899}, "sites": [["Rh", "4a", 0, 0, 0]], "relaxed_in": "BLYP", "starting_structure": "a measured one from the Crystallography Open Database"}, "notes_on_the_results": {"notes": ["Elastic constants in GPa (atoms relaxed under strains of about 2%): C₁₁ = 343, C₁₂ = 153, C₄₄ = 143.", "A polycrystal, by Hill's mean: bulk modulus 217 GPa, shear modulus 121 GPa, Young's modulus 307 GPa, Poisson's ratio 0.26."]}, "run_times": {"this_calculation": ["Our DFT code, BLYP relaxation in a fixed cell for the elastic constants, 2 runs (1 atom, 30×30×30 k-mesh, 1 step): 8 s each on 4 vCPUs (AMD EPYC)."]}}